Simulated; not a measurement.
{"formula": "BaCuInS3", "space_group": "Cmcm", "property": "Bader charges", "method": {"name": "r²SCAN, with Bader's analysis of the density", "program": "our DFT code", "known_error": "In our tests on over 100 crystals, our DFT code's and VASP's mean charges of an element differed by 0.01 e in the median, and by about 0.3 e at most, in perchlorates, where our DFT code's match a calculation with all the electrons."}, "notes": ["A Bader charge is not an oxidation state: in a salt it's usually smaller, and in an alloy it also counts how the atoms share the space.", "Our own script averages the atoms' charges, and gives any maximum of the density on a bond between two like atoms of a non-metal or metalloid to those atoms.", "The remaining notes are on the crystal's structure and ground state.", "r²SCAN puts Cu's and Ag's filled d levels too high, so such a compound's gap is typically 0.6 to 1.1 eV too narrow, and can close."], "structure": {"cell": {"a": 3.962, "b": 13.2, "c": 10.195}, "sites": [["Ba", "4c", 0, 0.2548, 0.25], ["Cu", "4c", 0, 0.5375, 0.25], ["In", "4a", 0, 0, 0], ["S", "4c", 0, 0.9388, 0.25], ["S", "8f", 0, 0.3712, 0.5538]], "relaxed_in": "r²SCAN", "starting_structure": "a calculated one from the Alexandria database"}, "values": {"mean_charges_e": {"Ba": 1.48, "Cu": 0.44, "In": 1.46, "S": -1.13}, "mean_basin_volumes_Å3": {"Ba": 25.7, "Cu": 12.9, "In": 15.1, "S": 26.5}}, "ground_state": {"method": "r²SCAN", "program": "our DFT code", "energy_above_hull_meV_per_atom": 46, "magnetic_order": "none"}, "run_times": {"this_property": ["Our DFT code, r²SCAN single point with Bader charges (12 atoms, 180 k-points): 24 s on 4 vCPUs (AMD EPYC)."]}}